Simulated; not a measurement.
{"formula": "Na2ScMoO4", "space_group": "P2/m", "property": "effective masses", "method": {"name": "r²SCAN+U without spin–orbit coupling or phonons, as the bare bands' conductivity masses, averaged over each edge's carriers at 300 K", "program": "The DFT code and BoltzTraP2 26.3.1"}, "notes": ["A carrier's mass is the harmonic mean over directions.", "The distance to the next band is the least at one k-point, among the states within 0.1 eV of the edge.", "The moments are held in their order, which a real crystal may have lost at 300 K. Another order, even of nearly the same energy, can halve or double a heavy mass.", "These masses can depend strongly on the U, and with the same U two codes differed by a quarter in one of our tests. Real carriers in such a crystal may hop as small polarons, which are left out.", "The remaining notes are on the crystal's structure and ground state.", "The gap in r²SCAN+U may be too narrow, but a U on Mo or W can also open a gap in a crystal that is really a metal.", "r²SCAN+U can choose the wrong magnetic order, or give one to a crystal that really has none."], "caution": "Some of these results are doubtful; see the notes after them.", "structure": {"cell": {"a": 5.483, "b": 3.149, "c": 5.7, "beta": 108.61}, "sites": [["Na", "1a", 0, 0, 0], ["Na", "1e", 0.5, 0.5, 0], ["Sc", "1f", 0, 0.5, 0.5], ["Mo", "1g", 0.5, 0, 0.5], ["O", "2m", 0.2315, 0, 0.7073], ["O", "2n", 0.2578, 0.5, 0.2888]], "relaxed_in": "r²SCAN+U (U = 2.7 eV on Mo)", "starting_structure": "a calculated one from the Alexandria database"}, "values": {"electron_mass_mₑ": 3.5, "electron_masses_by_direction_mₑ": {"at 17° from a": 2.4, "at 17° from the normal to the ab plane": 3.9, "along b": 5.4}, "electron_density_of_states_mass_mₑ": 3.8, "effective_density_of_conduction_states_at_300_K_per_cm3": 1.8e+20, "distance_to_the_next_conduction_band_of_its_spin_eV": 0.03, "hole_mass_mₑ": 3.4, "hole_masses_by_direction_mₑ": {"along b": 1.8, "at 9° from a": 4.3, "at 9° from the normal to the ab plane": 9.5}, "hole_density_of_states_mass_mₑ": 4.4, "effective_density_of_valence_states_at_300_K_per_cm3": 2.3e+20, "distance_to_the_next_valence_band_of_its_spin_eV": 0.04}, "ground_state": {"method": "r²SCAN+U", "program": "dft", "energy_above_hull_meV_per_atom": 0, "magnetic_order": "antiferromagnetic"}, "notes_on_the_results": {"notes": ["The magnetic cell is twice as large as the crystal's primitive cell. That folds the bands, so the next band can be the same one, brought from another wavevector.", "The remaining notes are on the crystal's structure and ground state.", "A U works against bonds between atoms of Mo or W, and favours moments in their place. In this crystal, atoms of Mo or W have moments, and their polyhedra share edges or faces. Not all such neighbours really bond. But if these do, their moments, their couplings and the gap may be false, and a form with shorter bonds may be more stable. An oxide may also seem much more stable than it is: of 36 with such moments, the U lowered the energy above the hull in 28, and by over 100 meV per atom in 11."], "on_the_method": {"known_error": "We have no test on magnets or on bands as narrow as its electrons' and holes', whose masses depend strongly on the functional and the U, and whose real carriers often hop as small polarons."}}, "run_times": {"this_property": ["r²SCAN+U single point with band energies, 5 runs (16 atoms, 192 k-points, spin-polarised): from 33 s (bands at 93 k-points) to 45 s (bands at 295 k-points) on 16 vCPUs (Intel Xeon), summing to 3.1 min.", "BoltzTraP2, band interpolation and Boltzmann transport (16 atoms, 12 bands, 610 irreducible k-points): 11 s on 4 vCPUs (AMD EPYC).", "Together these used 51 vCPU-minutes."]}}